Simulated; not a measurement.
{"formula": "Ba2NiGa", "space_group": "R3m", "property": "electric field gradients and quadrupole couplings", "method": {"name": "r²SCAN+rVV10", "program": "our DFT code", "known_error": "These runs use our DFT code's usual PAW data, as the ground state did."}, "notes": ["The gradients are for atoms at rest. Vzz is the tensor's principal value of largest size. A coupling is the size of eQVzz/h, for the isotope's tabulated quadrupole moment Q (Stone, IAEA, INDC(NDS)-0833, 2021). A site's number counts its element's sites in the structure's order.", "The gradients are those of the magnetic state, whose order, uneven filling of the orbitals or slight distortion can give a site a gradient or an asymmetry that the structure's symmetry forbids. Where it makes a site's atoms differ, the largest is given. An NQR line leaves out the hyperfine field of that order, which would split it."], "caution": "Some of these results are doubtful; see the notes after them.", "structure": {"cell": {"a": 4.327, "c": 25.979}, "sites": [["Ba", "3a", 0, 0, 0], ["Ba", "3a", 0, 0, 0.1677], ["Ni", "3a", 0, 0, 0.4173], ["Ga", "3a", 0, 0, 0.7505]], "relaxed_in": "r²SCAN+rVV10", "starting_structure": "a calculated one from the Alexandria database"}, "values": {"sites": {"Ba1": {"Vzz_1e21_V_per_m2": -6.34, "asymmetry": 0.23, "isotope": "137Ba", "quadrupole_coupling_size_MHz": 36.2, "highest_NQR_line_MHz": 18.2}, "Ba2": {"Vzz_1e21_V_per_m2": -6.31, "asymmetry": 0.31, "isotope": "137Ba", "quadrupole_coupling_size_MHz": 36.0, "highest_NQR_line_MHz": 18.3}, "Ni": {"Vzz_1e21_V_per_m2": 3.85, "asymmetry": 0.35, "isotope": "61Ni", "quadrupole_coupling_size_MHz": 15.1, "highest_NQR_line_MHz": 7.7}, "Ga": {"Vzz_1e21_V_per_m2": 6.28, "asymmetry": 0.35, "Vzz_axis": "at 87° to its shortest bond (to Ni)", "isotope": "69Ga", "quadrupole_coupling_size_MHz": 26.0, "highest_NQR_line_MHz": 13.2}}}, "ground_state": {"method": "r²SCAN+rVV10", "program": "our DFT code", "energy_above_hull_meV_per_atom": 44, "magnetic_order": "antiferromagnetic"}, "notes_on_the_results": {"notes": ["The gradient at Ni is less sure than the known error says. In our repeats of gradients over 0.3 × 10²¹ V/m² that passed our other checks, our DFT code's and VASP's sizes differed by over a quarter at 17 of 48 sites of Ni, against 4% of the sites of most other elements.", "At Ba1, Ba2 and Ni, a coarser mesh of k-points may change the gradient by up to a quarter, or by 0.04 × 10²¹ V/m² where it is small.", "The remaining notes are on the crystal's structure and ground state.", "Only some starts reach its moments, and DFT often gives such a metal moments that the real one lacks, so this one's may not be real.", "In its magnetic order, a distortion strains the crystal by up to 2.9% and shifts atoms by up to 0.08 Å, which is averaged out in the structure that is given."]}, "run_times": {"this_property": ["Our DFT code, r²SCAN+rVV10 single point with electric field gradients (8 atoms, 1,404 k-points, spin-polarised): 2.5 min on 16 vCPUs (Intel Xeon).", "Our DFT code, r²SCAN+rVV10 single point with electric field gradients on a coarser k-mesh as a check (8 atoms, 672 k-points, spin-polarised): 2.3 min on 16 vCPUs (Intel Xeon).", "Together these used 77 vCPU-minutes."]}}